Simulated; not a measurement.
{"formula": "Nb2FeAl3", "space_group": "P6_3/mmc", "property": "magnetocrystalline anisotropy and orbital moments", "method": {"name": "r²SCAN with spin–orbit coupling, in the projected form, by second variation, summed by tetrahedra", "program": "dft", "known_error": "On 20 ferromagnetic metals in our tests, given their measured structures and orders, it had the measured easy direction for 16 and the anisotropy constant within a factor of two for 10, but another order can reverse its sign. r²SCAN has no unique form for spins that can tilt. On 60 random magnets with small cells, in the DFT code but with smearing, older PAW data and coarser k-meshes, the spin–orbit part in its multicollinear form, which we trust less, differed from the projected form's by a median of 21%, and had the other sign for 6. In the projected form, second variation came within 10% of self-consistent runs for 56 of the 58 of those that had both."}, "notes": ["In the calculated order, spins are opposed in all of the Fe–Fe pairs at 4.03 Å and in none at 5.10 Å. The real crystal's pattern can be another.", "The anisotropy is for 0 K, and includes the dipolar energy. We haven't tested the orbital moments against measurements.", "The remaining notes are on the crystal's structure and ground state.", "r²SCAN can give a metal moments that are too large, or that the real one lacks, and can choose the wrong order."], "structure": {"cell": {"a": 5.098, "c": 8.051}, "sites": [["Nb", "4f", "1/3", "2/3", 0.0665], ["Fe", "2a", 0, 0, 0], ["Al", "6h", 0.8325, 0.665, 0.25]], "relaxed_in": "r²SCAN", "starting_structure": "a calculated one from the Alexandria database"}, "values": {"anisotropy_constant_MJ_per_m3": -0.31, "anisotropy_energy_meV_per_magnetic_atom": -0.18, "easy_plane_at_right_angles_to": "c", "direction_is_clear_of_the_k_point_error": true, "orbital_moments_μB": {"spins along c": {"Nb": 0.002, "Fe": 0.081}, "spins along a": {"Nb": -0.003, "Fe": 0.078}}}, "ground_state": {"method": "r²SCAN", "program": "dft", "energy_above_hull_meV_per_atom": 0, "magnetic_order": "antiferromagnetic"}, "notes_on_the_results": {"notes": ["Spin–orbit coupling is added to the collinear state by second variation. In r²SCAN the spin moments within atomic spheres are Fe ±2.32 μB.", "The spins lie in the plane at right angles to c. Along c they cost 0.176 meV per magnetic atom more, so K = −0.310 MJ/m³, to within about 0.020 from the k-points and how they are summed.", "In meV per magnetic atom, the energy along a less that along c is made of −0.167 from spin–orbit coupling in second variation with smearing, +0.013 from removing the smearing and −0.021 from the dipolar fields between the atoms (without a sample's shape). Half the change in each element's spin–orbit energy is Nb −0.120, Fe −0.035, Al −0.009. That splits what two elements cause together equally between them, and would add up to the first part if second order were exact.", "Orbital moments are means over a site's atoms, projected on orthogonalised (Löwdin) atomic orbitals, in second variation, and positive where parallel to the atom's spin.", "The dipolar part is summed over the spin density of the run without spin–orbit coupling. It leaves out each atom's field on itself, taking an atom to be all the points that lie nearest to it.", "In its projected form, r²SCAN sees the spin density only along the direction that is being tested, so a tilt of the spins away from that direction has no exchange field.", "The finest k-mesh has 2,560 points. The directions' energies are summed on it by tetrahedra, which have no smearing but converge more slowly with the k-mesh. The density, the spin and orbital moments and the elements' shares have a Gaussian smearing of 0.1 eV. The PAW data and the cutoff, of 561 eV, are the defaults of the DFT code."]}, "run_times": {"this_property": ["r²SCAN single point (12 atoms, 320 k-points, spin-polarised): 32 s on 4 vCPUs (Intel Xeon).", "NumPy and SciPy, dipolar sum over the spin density: 10 s on 4 vCPUs (Intel Xeon).", "r²SCAN single point with force-theorem magnetic anisotropy, continued from the converged state (12 atoms, 320 k-points, 2,560-point k-mesh for the non-self-consistent bands, spin-polarised): 4.6 min on 4 vCPUs (Intel Xeon).", "Together these used 21 vCPU-minutes."]}}